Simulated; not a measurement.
{"formula": "Ru2TiGe", "space_group": "Fm-3m", "property": "relaxed structure and ground state", "method": {"name": "LAK", "program": "VASP 6.6.1", "in_general": "The crystal is relaxed with density functional theory in VASP, a plane-wave PAW code, using LAK, a meta-GGA functional, with spin. DFT starts from a learned potential's guess (PET-MAD or PET-OMat) where that lies near the starting structure, and from the starting structure too where the guess goes far. A few collinear magnetic orders are tried wherever a moment survives, and the relaxation keeps the starting symmetry unless such an order lowers it. All this is at 0 K, for perfectly ordered crystals, without zero-point energy, spin–orbit coupling, a Hubbard U or long-range dispersion forces. VASP gives the energies, forces and stresses, and our own optimiser moves the atoms and the cell, with the stress corrected for the finite cutoff."}, "structure": {"cell": {"a": 6.107}, "sites": [["Ru", "8c", 0.25, 0.25, 0.25], ["Ti", "4a", 0, 0, 0], ["Ge", "4b", 0.5, 0.5, 0.5]], "relaxed_in": "LAK", "starting_structure": "a calculated one from the Materials Cloud three-dimensional crystals database, as copied in the data set Massive Atomic Diversity", "before_relaxation": {"space_group": "Fm-3m", "cell": {"a": 6.007}, "sites": [["Ru", "8c", 0.25, 0.25, 0.25], ["Ti", "4a", 0, 0, 0], ["Ge", "4b", 0.5, 0.5, 0.5]]}}, "values": {"volume_Å3_per_atom": 14.23, "density_g_per_cm3": 9.41, "formation_energy_eV_per_atom": -0.792, "band_gap_eV": 0.22, "least_direct_gap_eV": 0.51, "magnetic_order": "none"}, "notes_on_the_results": {"notes": ["Relaxed Ru₂TiGe: space group Fm-3m, 4 atoms in the primitive cell, 14.23 Å³ per atom, 9.41 g/cm³", "Neighbours: Ru has 4 Ti at 2.64 Å, 4 Ge at 2.64 Å and 6 Ru at 3.05 Å. Ti has 8 Ru at 2.64 Å and 6 Ge at 3.05 Å. Ge has 8 Ru at 2.64 Å and 6 Ti at 3.05 Å.", "Formation energy: −0.792 eV per atom, from hcp Ru (space group P6_3/mmc), ω-Ti (space group P6/mmm, ferrimagnetic in LAK, unlike the real metal; LAK puts this form 16 meV per atom lower than hcp Ti) and Ge (space group Fd-3m).", "Magnetism: no moments survive from a start with parallel spins.", "Band gap (LAK): 0.22 eV, indirect, from Γ to X. The least direct gap is 0.51 eV, at Γ."]}, "run_times": {"this_calculation": ["VASP, LAK single point, 3 runs (4 atoms): from 48 s (5×5×5 k-mesh, spin-polarised, light settings) to 64 s (8×8×8 k-mesh) on 4 vCPUs (AMD EPYC), summing to 2.7 min.", "The learned potential PET-OMat, finite-difference Hessian to precondition DFT's relaxation (4 atoms): 12 s on 4 vCPUs (AMD EPYC).", "VASP, LAK relaxation (4 atoms, 6×6×6 k-mesh, 3 steps): 2.1 min on 4 vCPUs (AMD EPYC).", "VASP, LAK single point with band energies (4 atoms, 7×7×7 k-mesh, bands at 90 k-points): 2.9 min on 4 vCPUs (AMD EPYC).", "Together these used 31 vCPU-minutes."]}}